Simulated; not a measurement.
{"formula": "La2Cu2P3", "space_group": "C2/m", "property": "orbital make-up of the electronic states", "method": {"name": "r²SCAN, with Löwdin's projections of the states", "program": "our DFT code", "known_error": "In our tests on 61 crystals, our DFT code and VASP agreed within 0.05 eV on a centre and 1 point on a share nine times in ten, but another choice of orbitals often changes a share by 10 to 60% of itself, and typically moves a centre by 0.1 eV, or by 0.3 for an early metal's d and 0.7 for a metal's p."}, "notes": ["Our DFT code projects the states on free atoms' orbitals, made orthogonal by Löwdin's method, and our own script averages over energy, so counts and shares are approximate.", "A shell's centre is the mean energy of the middle 80% of its filled states, over all its element's atoms, and its marks are the means around their 10% and 90% points. Its count includes its share of the bonds, so a formally empty shell has one too.", "Energies are from the Fermi level, and states are counted down to −12 eV, or −17 for La 5d and P 3p. A shell may have gaps between its marks, so its centre is a mean and needn't be a level. Weight in a distant band can pull a mark far out, and the centre too.", "Densities of states are of both spins, and are converged to about 5%, except beside narrow peaks and in dips. Those at the Fermi level are averaged over about 0.1 eV, so beside a steep edge they take in its tail.", "The rest of the states lies in shells that aren't named, such as most elements' outer s, or in no orbital, as between the atoms. Most metals' empty p shells aren't projected on, so their neighbours' counts and shares take in part of that weight.", "The d shell of La is wide enough to take in part of the neighbours' states, so its weight in the filled states and at the Fermi level can be too high.", "The f shell of La is empty in the free atom, so its count is mixed in from other states, and its weight in the filled states and at the Fermi level depends much on the projection."], "caution": "The crystal's structure or ground state is in some doubt; see the notes after the results.", "values": {"filled_shells": {"La 5d": {"electrons_per_atom": 2.1, "centre_eV": null, "lower_mark_eV": null, "upper_mark_eV": -0.9}, "La 4f": {"electrons_per_atom": 0.2, "centre_eV": -2.0, "lower_mark_eV": -5.4, "upper_mark_eV": -0.5}, "Cu 3d": {"electrons_per_atom": 9.7, "centre_eV": -3.08, "lower_mark_eV": -4.3, "upper_mark_eV": -1.7}, "P 3p": {"electrons_per_atom": 3.9, "centre_eV": -3.21, "lower_mark_eV": -5.3, "upper_mark_eV": -1.0}}, "states_at_the_fermi_level_per_eV_per_atom": 0.028, "mean_states_per_eV_per_atom_in_ranges_from_the_fermi_level": {"−1.5 to 0 eV": 0.49, "−0.3 to 0 eV": 0.051, "0 to 0.3 eV": 0.077, "0 to 1.5 eV": 0.33}, "shares_at_the_fermi_level_percent": {"P 3p": 38, "La 5d": 30, "Cu 3d": 13, "La 4f": 10, "the rest": 8}, "states_at_the_fermi_level_per_eV_per_atom_of_its_element": {"La 5d": 0.03, "La 4f": 0.01, "Cu 3d": 0.013, "P 3p": 0.024}}, "structure": {"cell": {"a": 15.296, "b": 4.099, "c": 11.359, "beta": 126.9}, "sites": [["La", "4i", 0.1057, 0, 0.4368], ["La", "4i", 0.2389, 0, 0.8428], ["Cu", "4i", 0.084, 0, 0.1416], ["Cu", "4i", 0.4544, 0, 0.1777], ["P", "4i", 0.105, 0, 0.9517], ["P", "4i", 0.3503, 0, 0.7064], ["P", "4i", 0.4308, 0, 0.3794]], "relaxed_in": "r²SCAN", "starting_structure": "a calculated one from the Alexandria database"}, "ground_state": {"method": "r²SCAN", "program": "our DFT code", "energy_above_hull_meV_per_atom": 19, "magnetic_order": "none"}, "notes_on_the_results": {"notes": ["Part of La 5d lies far down, among the s bands, which pull its lower mark down to −9.1 eV, and can pull its centre too, which comes out at −3.24 eV, so neither is given as a value.", "Within 1.5 eV of the Fermi level the density of states, per eV and atom and averaged over about 0.1 eV, is highest (0.92) at −0.90 eV. Within 1.5 eV of the Fermi level it is lowest (0.027) at −0.05 eV.", "The remaining notes are on the crystal's structure and ground state.", "The ground state's bands, in r²SCAN, touch or overlap only slightly, and that functional can close a real gap."]}, "run_times": {"this_property": ["Our DFT code, r²SCAN single point with density of states (14 atoms, 9×9×9 k-mesh, 17×17×17 k-mesh for the density of states): 3.5 min on 16 vCPUs (AMD EPYC)."]}}